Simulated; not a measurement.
{"formula": "Sc4Pt3Ga", "space_group": "R-3m", "property": "electric field gradients and quadrupole couplings", "method": {"name": "r²SCAN", "program": "dft", "known_error": "These runs use's own PAW data, which differ from the ground state's."}, "notes": ["The gradients are for atoms at rest. Vzz is the tensor's principal value of largest size. A coupling is the size of eQVzz/h, for the isotope's tabulated quadrupole moment Q (Stone, IAEA, INDC(NDS)-0833, 2021). A site's number counts its element's sites in the structure's order.", "Spin–orbit coupling is left out, which can move the gradients at and beside Pt. In our tests it moved some heavy elements' by next to nothing, and Bi's in Bi₂Se₃ by over half."], "caution": "Some of these results are doubtful; see the notes after them.", "structure": {"cell": {"a": 4.662, "c": 22.96}, "sites": [["Sc", "6c", 0, 0, 0.1216], ["Sc", "6c", 0, 0, 0.3726], ["Pt", "3a", 0, 0, 0], ["Pt", "6c", 0, 0, 0.2423], ["Ga", "3b", 0, 0, 0.5]], "relaxed_in": "r²SCAN", "starting_structure": "a calculated one from the Alexandria database"}, "values": {"sites": {"Sc1": {"Vzz_1e21_V_per_m2": -0.8, "asymmetry": 0.0, "isotope": "45Sc", "quadrupole_coupling_size_MHz": 4.26, "highest_NQR_line_MHz": 0.913}, "Sc2": {"Vzz_1e21_V_per_m2": 0.7, "asymmetry": 0.0, "isotope": "45Sc", "quadrupole_coupling_size_MHz": 3.71, "highest_NQR_line_MHz": 0.794}, "Pt1": {"Vzz_1e21_V_per_m2": 1.55, "asymmetry": 0.0, "Vzz_axis": "along c (towards a neighbouring Sc)"}, "Pt2": {"Vzz_1e21_V_per_m2": 2.8, "asymmetry": 0.0, "Vzz_axis": "along c (towards a neighbouring Sc)"}, "Ga": {"Vzz_1e21_V_per_m2": -2.42, "asymmetry": 0.0, "isotope": "69Ga", "quadrupole_coupling_size_MHz": 9.99, "highest_NQR_line_MHz": 4.99}}}, "ground_state": {"method": "r²SCAN", "program": "dft", "energy_above_hull_meV_per_atom": 28, "magnetic_order": "none"}, "notes_on_the_results": {"notes": ["At Pt1, a coarser mesh of k-points changes the gradient by 9%.", "By Löwdin's projections in the DFT code, Pt1's d orbitals hold 9.05 electrons, and dxy + dx²−y² − (dxz + dyz)/2 − dz² is −0.01, with z along the axis of Vzz; Pt2's d orbitals hold 9.02 electrons, and dxy + dx²−y² − (dxz + dyz)/2 − dz² is 0.00, with z along the axis of Vzz. These counts move charge from anions to cations, so they compare only between sites with like neighbours, and to about 0.03 electron. A positive imbalance makes Vzz more positive, but uneven p orbitals, which aren't counted, often outweigh it.", "The gradient at Pt1 and Pt2 is what is left of large parts that cancel.", "At Sc1, Sc2 and Ga, a coarser mesh of k-points may change the gradient by up to a quarter, or by 0.04 × 10²¹ V/m² where it is small.", "We haven't compared a gradient at Pt1 and Pt2 with measurement, so the known error doesn't cover it."]}, "run_times": {"this_property": ["r²SCAN single point with electric field gradients (8 atoms, 2,916 k-points): 71 s on 4 vCPUs (Intel Xeon).", "r²SCAN single point with electric field gradients on a coarser k-mesh as a check (8 atoms, 1,372 k-points): 64 s on 4 vCPUs (Intel Xeon).", "r²SCAN single point (8 atoms, 784 k-points): 26 s on 4 vCPUs (AMD EPYC).", "Together these used 11 vCPU-minutes."]}}